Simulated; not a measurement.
{"material": "amorphous SiO₂/largely crystalline HfO₂ with an oxide layer of 50% Ca and 50% Sn", "family": "dipole layers between amorphous silica and largely crystalline hafnia", "design": {"dopant": "Sn", "codopant": "Ca", "share": 50}, "added_cations_1e14_per_cm2": {"Ca": 3.63, "Sn": 3.63}, "method": "Learned potentials made this structure. NEP89 quenched the two films, and PET-MAD relaxed them, and then, with every mass set to 25 u, melted the middle of the stack at 5000 K, held it at 3200 K for 4.5 ps, cooled it to 1400 K in 9 ps and then to 100 K, and relaxed it. r²SCAN in our DFT code at 500 eV (PAW, Γ point, dipole correction) then relaxed it for up to 12 steps, towards 0.12 eV/Å. Atoms tagged 0 stayed where the potentials put them, and those tagged 2 moved as one body. The undoped stacks' and crystalline oxides' values were calculated beforehand in our DFT code, with the same PAW files. A threshold shift is the vacuum step of a blank, which is the same stack with a layer of HfO₂, less this stack's.", "check_against_measurements": {"summary": "This method missed its check against measured shifts twice. At first, against the stack with no layer, only three of La, Al, Y, Mg and Sc had the right sign, where four were asked. The blank was brought in after that, and Ti, Ta, Sr and three lanthanides were tried, the last with Y standing in for them in the melt. Differences between layers were then 0.32 V off (root mean square), where 0.25 was allowed and predicting no change gives 0.44. Against the blank, ten of the 11 shifts were too negative, and two of the three measured as positive weren't reproduced. The most negative shift was about twice the largest reported for it, and for the four new elements with negative measured shifts, differences were no better than predicting none. So the check supports a large change's direction, and not its size. Most measured doses are unknown, and two values are inferred from abstracts. The other elements, and the gap, thickness and energy, are unchecked.", "properties": {"threshold shift": {"bar": "missed, with differences between layers 0.32 V off, where 0.25 was allowed and predicting no change gives 0.44, and two of three measured positive shifts not reproduced", "least_change_taken_as_resolved": "0.75 V"}}}, "limits": "There is no silicon channel, gate metal or fixed charge, and the layer was put at the interface by hand. The potentials have no explicit long-range electrostatics. PET-MAD's energies favour large dipoles more than r²SCAN's do, so it probably exaggerates differences between layers. The slab's free faces can set its gap. The melt's height is fixed by an assumed volume for each oxide, which the added thickness mostly repeats.", "zero_of_the_shifts": "The blank only adds HfO₂ to HfO₂, which should shift nothing, yet its vacuum step lies 0.26 ± 0.05 V from that of the stack with no layer, for an unknown cause. So the zero of these shifts is unsure by about that much, and those from the blank were mostly more negative than the measured ones.", "cells": 123, "threshold_shift_V": {"mean": -0.522, "standard_error": 0.074}, "added_thickness_angstrom": {"mean": 2.4, "standard_error": 0.024}, "slab_gap_r2SCAN_plus_HSE06_opening_eV": {"mean": 3.854, "standard_error": 0.085}, "energy_per_cation_from_crystalline_oxide_eV": {"mean": -0.039, "standard_error": 0.032}, "single_cells_shifts_V": [-1.61, 0.01, -0.38, -1.92, -0.48, -1.42, -1.93, -1.04, -1.39, -0.75, -1.15, -2.1, -0.3, 0.1, -1.46, -1.44, 0.26, -0.17, -0.41, -0.58, -0.09, -0.07, -1.08, -0.67, -1.9, -0.36, -0.77, -2.29, -0.35, -0.28, -0.74, -0.02, 0.09, -0.76, -0.47, 0.58, -0.16, -1.24, -0.65, 0.57, -0.93, -0.53, 1.18, -1.6, 1.3, 0.4, -1.61, 1.27, -1.24, -0.76, -2.12, -0.71, 0.05, 0.75, -1.01, -1.54, -0.37, -0.01, 0.35, -0.81, 0.74, 0.39, -2.07, -0.53, -1.22, 0.53, -1.06, 0.62, 1.29, -0.3, -0.4, -0.91, -1.48, -0.84, -1.31, -2.38, -0.24, -1.23, -0.14, 0.06, -0.94, 0.84, -0.27, -0.21, -1.22, -0.7, -0.14, -0.28, -0.57, -0.36, -0.27, 0.47, 0.07, -1.05, 0.51, 0.27, -1.58, -0.39, -0.49, 0.56, -0.67, 0.81, -1.07, -1.05, -0.53, -2.16, -1.09, -1.02, -0.88, 0.84, 0.32, 0.2, -1.46, -1.0, -0.49, -0.74, 0.87, 0.22, 0.15, -1.24, -0.74, 0.02, -0.41], "report": "Means over 123 cells, each ± its standard error. Learned potentials melted, quenched and relaxed them, and r²SCAN relaxed their middles further.\nLeft out: 5 because the gap was under 0.2 eV.\nThreshold shift from the blank: −0.52 ± 0.07 V. Single cells scatter by 0.83 V, with quartiles of −1.06, −0.49 and +0.03 V.\nThat is a dipole of −0.19 ± 0.03 D for each added cation, counted positive where the hafnia's side is positive.\nFrom the stack with no layer, the shift would be −0.27 ± 0.08 V. The check against measurements didn't settle which zero is better.\nFormal ionic charges on the same atoms, with no electronic screening, would give −1.46 ± 0.37 V from the blank.\nIn 2 of the cells, HSE06 at fixed atoms moves the shift by −0.05 ± 0.06 V. That isn't included.\nNo measured shift was compared for Ca.\nNo measured shift was compared for Sn.\nCa: effective coordination number 4.8, with Ca–O bonds of 2.35 Å. Of its oxygens, 48% also bind Si and 54% Hf. Its depths have a standard deviation of 2.1 Å.\nSn: effective coordination number 4.9, with Sn–O bonds of 2.02 Å. Of its oxygens, 40% also bind Si and 54% Hf. Its depths have a standard deviation of 1.8 Å.\nAgainst the stack with no layer, Si–O–Si bridges change by −2.1 ± 0.2 a cell, and oxygens on just one Si by +4.3 ± 0.4. Against the blank, whose HfO₂ itself opens about two bridges, they change by −0.0 ± 0.2 and +0.2 ± 0.4.\nCells with an O–O bond: 2.\nThickness added to the stack with no layer: +2.40 ± 0.02 Å. The melt was held 2.42 Å taller, by an assumed 33.4 Å³ for each added cation with its oxygen, so this thickness mostly repeats an input.\nGap of the whole slab: 3.85 ± 0.08 eV, against 5.09 in the blank. It is r²SCAN's mean of 2.82 eV, plus the 1.03 eV that HSE06 adds in 2 of the cells.\nIn r²SCAN the highest filled state lies 94% on O, with 30% in the two unmelted outer layers. In r²SCAN the lowest empty state lies 58% on O, 31% on Sn, 5% on Hf, with 2% in the two unmelted outer layers. A state's shares are as our DFT code divides it among the atoms, and another division would give other shares.\nEnergy to take in a cation from CaO (space group 225, relaxed in r²SCAN in VASP) and SnO₂ (space group 136, relaxed in r²SCAN in VASP): −0.04 ± 0.03 eV. It includes what the fast quench leaves in the glass.\nr²SCAN's root mean square force on the melted atoms was 0.22 eV/Å before it relaxed them. The largest force left in a cell has a median of 0.10 eV/Å, and is at most 2.60.", "run_times": ["melt and quench of 2 cells with the learned potential PET-MAD, 64 runs (164 atoms): 2,916 to 5,098 s each on 4 vCPUs (AMD EPYC, Intel Xeon).", "r²SCAN relaxation in our DFT code, 128 runs (164 atoms): 119 to 1,020 s each on 16 vCPUs (AMD EPYC, Intel Xeon).", "HSE06 single point in our DFT code, 2 runs (164 atoms): 821 to 843 s each on 16 vCPUs (Intel Xeon)."]}